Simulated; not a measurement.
{"material": "amorphous SiO₂/largely crystalline HfO₂ with an oxide layer of 75% B and 25% Ti", "family": "dipole layers between amorphous silica and largely crystalline hafnia", "design": {"dopant": "B", "codopant": "Ti", "share": 25}, "added_cations_1e14_per_cm2": {"B": 5.44, "Ti": 1.81}, "method": "Learned potentials made this structure. NEP89 quenched the two films, and PET-MAD relaxed them, and then, with every mass set to 25 u, melted the middle of the stack at 5000 K, held it at 3200 K for 4.5 ps, cooled it to 1400 K in 9 ps and then to 100 K, and relaxed it. r²SCAN at 500 eV (PAW, Γ point, dipole correction) then relaxed it for up to 12 steps, towards 0.12 eV/Å. Atoms tagged 0 stayed where the potentials put them, and those tagged 2 moved as one body. The undoped stacks' and crystalline oxides' values were calculated beforehand in the DFT code, with the same PAW files. A threshold shift is the vacuum step of a blank, which is the same stack with a layer of HfO₂, less this stack's.", "check_against_measurements": "This method missed its check: for six elements, differences between mean shifts were 0.32 V off, where 0.25 was allowed and predicting no change gives 0.44. That supports a large change's direction, and not its size. The other quantities are unchecked. No measured shift was compared for B. Measured with Ti alone, in other stacks: about +0.25 V for 1 nm of its oxide (Maeng et al., Applied Physics Letters 96, 082905, 2010).", "limits": "There is no silicon channel, gate metal or fixed charge, and the layer was put at the interface by hand. The potentials have no explicit long-range electrostatics. PET-MAD's energies favour large dipoles more than r²SCAN's do, so it probably exaggerates differences between layers. The slab's free faces can set its gap. The melt's height is fixed by an assumed volume for each oxide, which the added thickness mostly repeats.", "note": "This is one small glass. Its step scatters from glass to glass by 0.6 to 1.2 V, depending on the layer, so only the mean of many is a prediction. A state's shares are as the DFT code divides it among the atoms, and another division would give other shares.", "zero_of_the_shifts": "The blank only adds HfO₂ to HfO₂, which should shift nothing, yet its vacuum step lies 0.26 ± 0.05 V from that of the stack with no layer, for an unknown cause. So the zero of these shifts is unsure by about that much, and those from the blank were mostly more negative than the measured ones. This layer's mean shift is negative from the blank and positive from the stack with no layer, so the calculation doesn't show which way it moves a threshold.", "threshold_shift_of_all_cells_V": {"mean": -0.088, "standard_error": 0.072, "cells": 128, "mean_from_the_stack_with_no_layer": 0.177}, "r2SCAN": {"vacuum_step_hafnia_less_silica_eV": -0.399, "slab_gap_eV": 2.857, "highest_filled_state_shares": {"O": 0.95, "Si": 0.0, "Hf": 0.05, "Ti": 0.0, "B": 0.0}, "lowest_empty_state_shares": {"O": 0.21, "Si": 0.02, "Hf": 0.01, "Ti": 0.76, "B": 0.01}, "threshold_shift_V": -0.891, "largest_force_left_eV_per_angstrom": 0.044, "dopants": {"B": {"effective_coordination_number": 3.11, "oxygen_bond_angstrom": 1.386, "share_of_its_oxygens_on_Si": 0.35, "share_of_its_oxygens_on_Hf": 0.47}, "Ti": {"effective_coordination_number": 3.62, "oxygen_bond_angstrom": 1.833, "share_of_its_oxygens_on_Si": 0.33, "share_of_its_oxygens_on_Hf": 0.44}}, "Si_O_Si_bridges": 44, "oxygens_on_one_Si": 8, "O_O_bonds": 0}, "structure_from_the_learned_potentials": {"cell_angstrom": [10.5, 10.5, 29.0], "elements": "O Si O Si O O O Si Si Si Si O O O O O O O Si O O O O O O O O Si Si O O O Si Si Si Si O O O O O Si O Si Si O O Si O O O Si Si Si O O Si O O O O O O O O O O Si Si O O Si O O O Hf Hf O O O O Hf Hf O O Hf O O O Hf Hf O Hf O O O O O O Hf Hf Hf O Hf Hf O O O O O O O O O Hf Hf Hf O O O O Hf Hf O O O Hf O O Hf O Hf Hf O Hf O O O O Hf O O O O O O O Ti O O B O O O B O Ti O O B O B B O B", "tags": "000111001000100001110011001000101100001100001110000111111100111110111110122111221122221221111121112222111211111111122221222222111121212122122222111111111111111111111", "positions_angstrom": [[5.39, 8.342, 5.946], [2.246, 3.444, 6.029], [2.34, 6.485, 8.014], [2.446, 8.861, 11.587], [9.136, 5.192, 10.786], [4.822, 10.109, 15.214], [1.194, 2.421, 5.312], [0.856, 8.887, 6.528], [7.884, 4.385, 10.167], [4.861, 2.137, 6.644], [2.404, 6.354, 6.384], [0.125, 1.775, 7.637], [9.602, 9.326, 10.472], [1.341, 10.381, 6.09], [5.27, 7.155, 8.261], [6.27, 3.005, 6.656], [5.158, 4.375, 8.504], [3.44, 3.771, 10.371], [1.622, 1.193, 11.27], [5.479, 6.521, 12.676], [3.773, 2.955, 5.737], [7.704, 4.504, 8.54], [8.707, 7.671, 15.011], [3.584, 8.286, 12.568], [3.962, 6.274, 6.016], [1.108, 8.76, 8.125], [2.5, 8.026, 10.205], [6.443, 4.4, 7.509], [5.823, 9.786, 6.559], [7.312, 9.922, 5.97], [7.41, 0.294, 10.443], [1.628, 7.661, 5.79], [6.736, 5.449, 12.576], [6.91, 1.725, 11.011], [0.986, 2.712, 8.617], [5.941, 8.342, 9.117], [6.418, 5.698, 6.517], [5.719, 9.681, 8.188], [2.673, 10.458, 11.339], [0.968, 8.68, 12.234], [4.353, 1.982, 8.195], [0.433, 1.247, 6.134], [5.031, 0.62, 6.086], [8.786, 10.09, 6.523], [10.194, 9.646, 11.935], [5.291, 8.318, 10.598], [6.04, 9.173, 12.977], [1.553, 7.498, 9.027], [9.752, 8.802, 6.26], [9.444, 0.815, 5.671], [1.853, 4.984, 5.694], [2.477, 3.931, 11.677], [0.127, 5.194, 10.234], [5.16, 8.049, 12.197], [0.207, 0.685, 11.858], [2.026, 2.467, 12.167], [8.946, 9.215, 14.678], [5.562, 2.31, 10.358], [0.121, 3.906, 9.264], [8.699, 10.322, 8.138], [7.54, 8.316, 9.354], [6.687, 5.126, 10.974], [6.788, 4.008, 13.329], [0.313, 6.646, 9.579], [1.568, 1.728, 9.749], [2.088, 3.343, 7.628], [1.279, 4.95, 11.331], [8.318, 9.729, 9.586], [4.572, 3.117, 9.369], [8.038, 2.832, 10.647], [7.666, 10.129, 15.112], [5.295, 6.881, 6.659], [6.151, 2.08, 14.834], [7.795, 0.566, 23.684], [7.467, 9.316, 21.871], [4.996, 5.574, 19.594], [7.45, 0.729, 18.387], [0.786, 7.66, 19.963], [10.236, 0.57, 23.633], [4.939, 9.322, 21.674], [6.318, 3.787, 16.526], [2.241, 3.98, 18.35], [1.105, 4.066, 22.159], [2.544, 4.064, 23.686], [4.986, 7.57, 23.633], [8.941, 5.816, 23.259], [8.994, 0.676, 19.772], [7.795, 4.066, 23.688], [2.218, 2.316, 21.872], [9.968, 2.502, 19.501], [7.284, 7.577, 18.463], [1.083, 0.4, 20.004], [8.081, 4.395, 17.547], [6.156, 0.846, 19.898], [2.545, 0.565, 23.686], [0.889, 2.335, 18.088], [2.958, 4.646, 13.113], [3.607, 9.763, 18.256], [7.467, 2.317, 21.872], [3.69, 5.815, 23.261], [3.691, 9.314, 23.259], [6.355, 4.067, 22.161], [0.901, 4.141, 20.001], [10.102, 6.036, 19.523], [9.916, 9.3, 19.611], [2.217, 9.316, 21.871], [6.005, 1.546, 17.173], [8.804, 6.352, 17.904], [8.509, 2.37, 17.913], [6.437, 5.67, 18.08], [3.585, 4.041, 19.941], [6.139, 3.922, 19.942], [3.461, 7.009, 15.761], [3.863, 5.472, 17.934], [4.853, 2.403, 19.641], [1.104, 0.566, 22.16], [8.941, 2.316, 23.261], [10.236, 4.071, 23.63], [10.19, 2.323, 21.675], [0.722, 5.442, 17.796], [7.796, 7.566, 23.685], [1.105, 7.566, 22.158], [8.94, 9.316, 23.26], [2.545, 7.564, 23.684], [10.189, 9.325, 21.674], [10.189, 5.824, 21.674], [3.929, 8.923, 16.522], [6.003, 7.361, 19.986], [8.095, 9.389, 18.09], [5.258, 5.89, 16.369], [2.217, 5.814, 21.871], [2.061, 0.51, 18.274], [6.355, 7.566, 22.16], [3.375, 2.1, 18.321], [6.354, 0.565, 22.159], [8.919, 4.27, 19.436], [7.468, 5.815, 21.874], [10.236, 7.571, 23.63], [0.333, 9.735, 17.77], [3.69, 2.315, 23.261], [4.94, 2.321, 21.677], [4.985, 4.07, 23.632], [4.986, 0.567, 23.632], [4.939, 5.824, 21.676], [6.584, 1.606, 12.643], [0.739, 6.03, 15.456], [2.356, 4.168, 16.219], [6.175, 0.065, 14.177], [9.104, 9.475, 13.086], [4.445, 4.787, 14.828], [0.676, 9.723, 16.43], [7.974, 6.31, 13.207], [8.743, 7.674, 19.953], [4.673, 3.025, 13.17], [6.073, 2.799, 13.482], [10.296, 9.67, 15.415], [2.444, 5.501, 15.132], [6.962, 6.154, 15.358], [5.586, 7.88, 17.079], [6.126, 2.482, 16.181], [2.008, 9.989, 16.24], [0.143, 5.327, 16.5], [4.11, 4.102, 13.724], [9.594, 4.507, 16.272], [7.882, 6.686, 14.53]]}, "structure_after_r2SCAN": {"cell_angstrom": [10.5, 10.5, 29.0], "elements": "O Si O Si O O O Si Si Si Si O O O O O O O Si O O O O O O O O Si Si O O O Si Si Si Si O O O O O Si O Si Si O O Si O O O Si Si Si O O Si O O O O O O O O O O Si Si O O Si O O O Hf Hf O O O O Hf Hf O O Hf O O O Hf Hf O Hf O O O O O O Hf Hf Hf O Hf Hf O O O O O O O O O Hf Hf Hf O O O O Hf Hf O O O Hf O O Hf O Hf Hf O Hf O O O O Hf O O O O O O O Ti O O B O O O B O Ti O O B O B B O B", "tags": "000111001000100001110011001000101100001100001110000111111100111110111110122111221122221221111121112222111211111111122221222222111121212122122222111111111111111111111", "positions_angstrom": [[5.39, 8.342, 5.946], [2.246, 3.444, 6.029], [2.34, 6.485, 8.014], [2.484, 8.878, 11.576], [9.154, 5.185, 10.793], [4.917, 10.32, 15.112], [1.194, 2.421, 5.312], [0.856, 8.887, 6.528], [7.902, 4.395, 10.159], [4.861, 2.137, 6.644], [2.404, 6.354, 6.384], [0.125, 1.775, 7.637], [9.652, 9.331, 10.422], [1.341, 10.381, 6.09], [5.27, 7.155, 8.261], [6.27, 3.005, 6.656], [5.158, 4.375, 8.504], [3.466, 3.778, 10.348], [1.685, 1.212, 11.253], [5.604, 6.615, 12.66], [3.773, 2.955, 5.737], [7.704, 4.504, 8.54], [8.844, 7.8, 14.912], [3.628, 8.308, 12.556], [3.962, 6.274, 6.016], [1.108, 8.76, 8.125], [2.505, 8.023, 10.202], [6.443, 4.4, 7.509], [5.823, 9.786, 6.559], [7.312, 9.922, 5.97], [7.438, 0.288, 10.439], [1.628, 7.661, 5.79], [6.854, 5.535, 12.55], [6.954, 1.732, 10.98], [0.986, 2.712, 8.617], [5.941, 8.342, 9.117], [6.418, 5.698, 6.517], [5.719, 9.681, 8.188], [2.726, 10.469, 11.302], [1.001, 8.725, 12.22], [4.353, 1.982, 8.195], [0.433, 1.247, 6.134], [5.031, 0.62, 6.086], [8.786, 10.09, 6.523], [10.233, 9.686, 11.882], [5.286, 8.364, 10.583], [6.093, 9.267, 12.924], [1.553, 7.498, 9.027], [9.752, 8.802, 6.26], [9.444, 0.815, 5.671], [1.853, 4.984, 5.694], [2.52, 3.94, 11.658], [0.142, 5.188, 10.241], [5.216, 8.122, 12.189], [0.255, 0.718, 11.799], [2.108, 2.47, 12.166], [9.048, 9.35, 14.596], [5.592, 2.299, 10.337], [0.121, 3.906, 9.264], [8.699, 10.322, 8.138], [7.543, 8.311, 9.351], [6.714, 5.151, 10.959], [6.942, 4.091, 13.303], [0.32, 6.639, 9.581], [1.618, 1.752, 9.736], [2.088, 3.343, 7.628], [1.296, 4.93, 11.328], [8.335, 9.718, 9.583], [4.593, 3.11, 9.365], [8.07, 2.835, 10.592], [7.777, 10.255, 15.071], [5.295, 6.881, 6.659], [6.276, 2.188, 14.791], [8.016, 0.724, 23.48], [7.688, 9.474, 21.666], [5.188, 5.742, 19.414], [7.662, 0.875, 18.239], [0.998, 7.818, 19.737], [10.456, 0.729, 23.429], [5.159, 9.481, 21.47], [6.431, 3.937, 16.424], [2.442, 4.124, 18.175], [1.325, 4.224, 21.955], [2.765, 4.223, 23.482], [5.206, 7.729, 23.428], [9.161, 5.974, 23.055], [9.197, 0.83, 19.589], [8.016, 4.224, 23.484], [2.438, 2.474, 21.668], [10.163, 2.661, 19.304], [7.484, 7.738, 18.272], [1.287, 0.563, 19.793], [8.24, 4.553, 17.381], [6.375, 0.991, 19.739], [2.766, 0.723, 23.481], [1.061, 2.498, 17.88], [3.069, 4.698, 13.026], [3.751, 9.899, 18.09], [7.688, 2.476, 21.668], [3.91, 5.974, 23.056], [3.911, 9.473, 23.055], [6.575, 4.226, 21.957], [1.112, 4.294, 19.8], [10.305, 6.195, 19.323], [10.125, 9.447, 19.426], [2.438, 9.474, 21.667], [6.104, 1.735, 17.151], [8.994, 6.498, 17.712], [8.678, 2.529, 17.737], [6.61, 5.854, 17.899], [3.81, 4.183, 19.738], [6.356, 4.085, 19.724], [3.593, 7.164, 15.588], [4.024, 5.664, 17.765], [5.087, 2.554, 19.419], [1.324, 0.724, 21.956], [9.162, 2.475, 23.057], [10.456, 4.23, 23.426], [10.41, 2.482, 21.471], [0.898, 5.576, 17.593], [8.016, 7.724, 23.481], [1.326, 7.725, 21.953], [9.161, 9.474, 23.056], [2.765, 7.723, 23.48], [10.41, 9.484, 21.47], [10.409, 5.983, 21.47], [4.066, 9.055, 16.375], [6.216, 7.526, 19.79], [8.284, 9.547, 17.894], [5.404, 6.057, 16.218], [2.438, 5.973, 21.667], [2.234, 0.682, 18.061], [6.575, 7.724, 21.956], [3.545, 2.257, 18.146], [6.575, 0.724, 21.955], [9.124, 4.431, 19.242], [7.688, 5.974, 21.669], [10.457, 7.73, 23.426], [0.495, 9.906, 17.564], [3.911, 2.474, 23.057], [5.16, 2.48, 21.473], [5.206, 4.228, 23.428], [5.206, 0.726, 23.428], [5.159, 5.983, 21.472], [6.688, 1.67, 12.614], [0.881, 6.184, 15.269], [2.531, 4.308, 16.033], [6.3, 0.18, 14.103], [9.1, 9.577, 12.991], [4.609, 4.951, 14.673], [0.838, 9.901, 16.229], [8.124, 6.415, 13.094], [8.954, 7.828, 19.751], [4.816, 3.115, 13.107], [6.206, 2.892, 13.456], [10.445, 9.829, 15.218], [2.58, 5.657, 14.971], [7.15, 6.231, 15.242], [5.749, 8.05, 16.87], [6.238, 2.628, 16.122], [2.169, 10.159, 16.025], [0.294, 5.469, 16.314], [4.25, 4.206, 13.63], [9.747, 4.647, 16.091], [8.051, 6.797, 14.42]]}, "run_times": ["melt and quench of 2 cells with the learned potential PET-MAD, 64 runs (165 atoms): 2,406 to 5,073 s each on 4 vCPUs (AMD EPYC, Intel Xeon).", "r²SCAN relaxation, 128 runs (165 atoms): 118 to 1,093 s each on 16 vCPUs (AMD EPYC, Intel Xeon).", "HSE06 single point, 4 runs (165 atoms): 463 to 652 s each on 16 vCPUs (AMD EPYC, Intel Xeon)."]}